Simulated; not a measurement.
{"formula": "ScNbSn", "space_group": "P4/nmm", "property": "magnetic ground state among collinear orders", "method": {"name": "r²SCAN", "program": "dft", "known_error": "On metals with no moment on V to Ni or in an f shell in our tests, it told rightly whether a magnet has a net moment or is an antiferromagnet in 4 of 7, gave moments to 7 of 18 that have no magnetic order, and made weak magnets' moments several times too large. Its competing phases and elements may have used any of our builds. Put on one zero, their energies agreed within 0.13 meV per atom in nine of ten, but about one magnetic run in fifty ended in another state."}, "notes": ["The moments are spins alone, and a site's is that within a sphere whose radius is about 0.4 of its atom's shortest bond.", "The values with spin–orbit coupling rest on a further run, with no atom moved and the spins started along c. All the others leave it out.", "The polarisation is averaged over about 0.1 eV."], "caution": "Some of these results are doubtful; see the notes after them.", "values": {"magnetic_order": "ferromagnetic", "kind_of_order_is_decided_in_this_method": false, "net_moment_μB_per_formula_unit": 0.54, "magnetisation_T": 0.098, "site_moments_μB": {"Sc": 0.23, "Nb": 0.1}, "spin_polarisation_at_fermi_level_percent": 29, "with_spin_orbit": {"sizes_of_spin_moments_μB": {"Sc": 0.24}, "net_spin_moment_μB_per_formula_unit": 0.56}, "without_it_on_the_same_k_points": {"sizes_of_spin_moments_μB": {"Sc": 0.24}, "net_spin_moment_μB_per_formula_unit": 0.56}, "list_of_orders": [{"order": "parallel spins", "energy_meV_per_magnetic_atom": 0}, {"order": "spins opposed in all of the Sc–Sc pairs at 6.07 Å", "energy_meV_per_magnetic_atom": 2.3}, {"order": "no moments", "energy_meV_per_magnetic_atom": 15.6}]}, "structure": {"origin_choice": 2, "cell": {"a": 4.092, "c": 7.767}, "sites": [["Sc", "2c", 0.25, 0.25, 0.3436], ["Nb", "2a", 0.75, 0.25, 0], ["Sn", "2c", 0.25, 0.25, 0.7306]], "relaxed_in": "r²SCAN", "starting_structure": "a calculated one from the Alexandria database"}, "ground_state": {"method": "r²SCAN", "program": "dft", "energy_above_hull_meV_per_atom": 24}, "notes_on_the_results": {"notes": ["By their coarse meshes of k-points, the list's energies can be several meV off.", "In a separate calculation of its elastic constants at 0 K, a strain lowered the structure's energy, so it came out mechanically unstable. These values are for it undistorted.", "The magnetic order is undecided, since the lowest states are too close to rank with confidence. One of them has opposed spins and no net moment, and the values are for another. DFT often gives a metal weak moments that the real one lacks, so this one's may not be real.", "This is the lowest state found from eight collinear starts. The list's distances and energies, per Sc, are from rougher runs with fewer k-points, on the structure relaxed from parallel spins. With the full k-points, and relaxed only where that promised a gain, the best other state lies 3.2 meV per Sc higher."]}}